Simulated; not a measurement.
{"formula": "SrPd2Ge", "space_group": "R-3m", "property": "orbital make-up of the electronic states", "method": {"name": "r²SCAN, with Löwdin's projections of the states", "program": "our DFT code", "known_error": "In our tests on 61 crystals, our DFT code and VASP agreed within 0.05 eV on a centre and 1 point on a share nine times in ten, but another choice of orbitals often changes a share by 10 to 60% of itself, and typically moves a centre by 0.1 eV, or by 0.3 for an early metal's d and 0.7 for a metal's p."}, "notes": ["Our DFT code projects the states on free atoms' orbitals, made orthogonal by Löwdin's method, and our own script averages over energy, so counts and shares are approximate.", "A shell's centre is the mean energy of the middle 80% of its filled states, over all its element's atoms, and its marks are the means around their 10% and 90% points. Its count includes its share of the bonds, so a formally empty shell has one too.", "Energies are from the Fermi level, and states are counted down to −12 eV, or −17 for Ge 4s and Ge 4p. A shell may have gaps between its marks, so its centre is a mean and needn't be a level. Weight in a distant band can pull a mark far out, and the centre too.", "Densities of states are of both spins, and are converged to about 5%, except beside narrow peaks and in dips. Those at the Fermi level are averaged over about 0.1 eV, so beside a steep edge they take in its tail.", "The rest of the states lies in shells that aren't named, such as most elements' outer s, or in no orbital, as between the atoms. Most metals' empty p shells aren't projected on, so their neighbours' counts and shares take in part of that weight.", "The empty d shell of Sr is projected on for the shares, and not for the counts.", "The d shell of Sr is wide enough to take in part of the neighbours' states, so its weight at the Fermi level can be too high."], "values": {"filled_shells": {"Pd 4d": {"electrons_per_atom": 9.4, "centre_eV": -3.24, "lower_mark_eV": -4.9, "upper_mark_eV": -1.9}, "Ge 4s": {"electrons_per_atom": 1.5, "centre_eV": -8.99, "lower_mark_eV": -9.9, "upper_mark_eV": -3.0}, "Ge 4p": {"electrons_per_atom": 3.2, "centre_eV": -3.12, "lower_mark_eV": -5.5, "upper_mark_eV": -0.4}}, "states_at_the_fermi_level_per_eV_per_atom": 0.5, "mean_states_per_eV_per_atom_in_ranges_from_the_fermi_level": {"−1.5 to 0 eV": 0.38, "−0.3 to 0 eV": 0.5, "0 to 0.3 eV": 0.49, "0 to 1.5 eV": 0.43}, "shares_at_the_fermi_level_percent": {"Ge 4p": 36, "Pd 4d": 29, "Sr 4d": 17, "Ge 4s": 2, "the rest": 16}, "states_at_the_fermi_level_per_eV_per_atom_of_its_element": {"Sr 4d": 0.33, "Pd 4d": 0.28, "Ge 4s": 0.04, "Ge 4p": 0.71}}, "structure": {"cell": {"a": 4.374, "c": 15.834}, "sites": [["Sr", "3a", 0, 0, 0], ["Pd", "6c", 0, 0, 0.1981], ["Ge", "3b", 0, 0, 0.5]], "relaxed_in": "r²SCAN", "starting_structure": "a calculated one from the Alexandria database"}, "ground_state": {"method": "r²SCAN", "program": "our DFT code", "energy_above_hull_meV_per_atom": 45, "magnetic_order": "none"}, "notes_on_the_results": {"notes": ["Within 1.5 eV of the Fermi level the density of states, per eV and atom and averaged over about 0.1 eV, is highest (0.62) at +1.45 eV. Within 1.5 eV of the Fermi level it is lowest (0.28) at +0.95 eV.", "The remaining notes are on the crystal's structure and ground state.", "Another structure of this formula, one from Alexandria in space group Pnma, lies 40 meV per atom below the crystal."]}, "run_times": {"this_property": ["Our DFT code, r²SCAN single point with density of states, 2 runs (4 atoms, 10×10×10 k-mesh, 18×18×18 k-mesh for the density of states): 8 to 9 s each on 16 vCPUs (AMD EPYC).", "Of these, the runs added for the analysis of the shells (methods run: r²SCAN) used 2.4 vCPU-minutes.", "Of these, the runs added for the analysis of the Fermi level (methods run: r²SCAN) used 2.1 vCPU-minutes.", "A calculation may also rest on runs that weren't added for it."]}}